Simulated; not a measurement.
{"formula": "MnGeAs2", "space_group": "I-42d", "property": "relaxed structure and ground state", "method": {"name": "r²SCAN", "program": "ABINIT 10.8.3", "in_general": "The crystal is relaxed with density functional theory in ABINIT, a plane-wave PAW code, using r²SCAN, a meta-GGA functional, with spin. DFT starts from a learned potential's guess (PET-MAD or PET-OMat) where that lies near the starting structure, and from the starting structure too where the guess goes far. A few collinear magnetic orders are tried wherever a moment survives, and the relaxation keeps the starting symmetry unless such an order lowers it. All this is at 0 K, for perfectly ordered crystals, without zero-point energy, spin–orbit coupling, a Hubbard U or long-range dispersion forces. ABINIT's PAW files are the JTH set, which was made with PBE."}, "values": {"volume_Å3_per_atom": 23.49, "density_g_per_cm3": 4.9, "formation_energy_eV_per_atom": -0.191, "band_gap_eV": 1.06, "least_direct_gap_eV": 1.38, "magnetic_order": "antiferromagnetic", "net_spin_moment_μB_per_formula_unit": 0.0, "largest_atomic_spin_moment_μB": 4.08}, "structure": {"cell": {"a": 5.827, "c": 11.072}, "sites": [["Mn", "4a", 0, 0, 0], ["Ge", "4b", 0, 0, 0.5], ["As", "8d", 0.2614, 0.25, 0.125]], "relaxed_in": "r²SCAN", "starting_structure": "a calculated one from the Alexandria database", "before_relaxation": {"space_group": "I-42d", "cell": {"a": 5.791, "c": 11.388}, "sites": [["Mn", "4a", 0, 0, 0], ["Ge", "4b", 0, 0, 0.5], ["As", "8d", 0.2445, 0.25, 0.125]]}}, "notes_on_the_results": {"notes": ["Relaxed MnGeAs₂: space group I-42d, 8 atoms in the primitive cell, 23.49 Å³ per atom, 4.90 g/cm³", "Neighbours: Mn has 4 As at 2.52 Å [MnAs₄ tetrahedron]. Ge has 4 As at 2.44 Å [GeAs₄ tetrahedron]. As has 2 Ge at 2.44 Å and 2 Mn at 2.52 Å.", "Formation energy: −0.191 eV per atom, from antiferromagnetic δ-Mn (space group Im-3m, lower in r²SCAN than its usual form), Ge (space group Fd-3m) and black As (space group Cmce, not its usual form).", "Magnetism: antiferromagnetic, with no net moment. Spins are opposed in all of the Mn–Mn pairs at 4.02 Å and in none at 5.83 Å. The spins form alternating (001) layers, 2.8 Å apart. The moments within atomic spheres, whose radii are about 0.4 of each atom's shortest bond and so grow with it, are Mn ±4.08 μB.", "This is the lowest state found from six collinear starts. On the structure relaxed from parallel spins, rougher runs with fewer k-points give the states these energies in meV per Mn, by the share of Mn–Mn pairs that are opposed: this order (all at 4.05 Å and none at 5.85 Å), −119; 3/4 at 4.05 Å and half at 5.85 Å, −98; half at 4.05 Å and none at 5.85 Å, −69; half at 4.05 Å and all at 5.85 Å, −68; parallel, 0. With each relaxed and with the full k-points, this state lies 125 meV per Mn below parallel spins. The list leaves out further states, from −57 up. In the list, the state at 0 is a metal.", "Band gap (r²SCAN): 1.06 eV, indirect, from Γ to the zone-boundary point k = (0, 0, 1). The least direct gap is 1.38 eV, at a point near k = (0, 0, 0.15). Here k is in the reciprocal axes of the conventional cell."]}, "run_times": {"this_calculation": ["The learned potential PET-OMat, first guess at the structure, which DFT may not use (8 atoms): 14 s on 4 vCPUs (AMD EPYC).", "ABINIT, r²SCAN single point, 10 runs (spin-polarised): from 5.5 min (8 atoms, 128 k-points, light settings) to 70 min (16 atoms, 64 k-points, light settings) on 16 vCPUs, summing to 5.3 h.", "The learned potential PET-OMat, finite-difference Hessian to precondition DFT's relaxation, 2 runs (8 atoms): 7 to 10 s each on 4 vCPUs.", "ABINIT, r²SCAN relaxation, 2 runs (8 atoms, spin-polarised): 13 min (32 k-points, 3 steps) and 25 min (5×5×5 k-mesh, 6 steps) on 16 vCPUs (Intel Xeon).", "ABINIT, r²SCAN single point with band energies, 2 runs (8 atoms, 5×5×5 k-mesh, spin-polarised): 9.2 min (bands at 50 k-points) and 11 min (bands at 62 k-points) on 16 vCPUs (Intel Xeon).", "Together these used 101 vCPU-hours."]}}